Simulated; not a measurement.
{"formula": "ScZrF6", "space_group": "Fm-3m", "property": "magnetic moments under pressure", "method": {"name": "r²SCAN, from cells of slightly less and more volume with the shape and atoms relaxed, at 0 K", "program": "dft", "known_error": "In our tests of r²SCAN on three strongly magnetic metals, the net moment's fall with pressure was within 12% of the measured one in two of them, but three times too small in YFe₂, and in 29 crystals whose d ln m/d ln V was 1 or more, another meta-GGA found no magnetic order in half, and typically differed by a factor of two in the rest."}, "notes": ["The remaining notes are on the crystal's structure and ground state.", "Without a U, r²SCAN can turn an insulating oxide or halide with moments into a metal.", "r²SCAN can give a metal moments that are too large, or that the real one lacks, and can choose the wrong order."], "caution": "Some of these results are doubtful; see the notes after them.", "structure": {"cell": {"a": 8.253}, "sites": [["Sc", "4a", 0, 0, 0], ["Zr", "4b", 0.5, 0.5, 0.5], ["F", "24e", 0.248, 0, 0]], "relaxed_in": "r²SCAN", "starting_structure": "a calculated one from the Alexandria database"}, "values": {"log_moment_slope_with_log_volume": 0.12, "hydrostatic_bulk_modulus_GPa": 93.4}, "ground_state": {"method": "r²SCAN", "program": "dft", "energy_above_hull_meV_per_atom": 108, "magnetic_order": "ferromagnetic"}, "notes_on_the_results": {"notes": ["With 2% less and more volume (steps of 0.02 in ln V), and the shape and atoms relaxed, in the same magnetic order, the pressure changes by +1.96 and −1.78 GPa, which is a bulk modulus of 93.4 GPa.", "The integral of the spin density's size, which is 0.13 μB per atom, changes by −0.22% when squeezed and by +0.25% when stretched, so d ln m/d ln V is 0.12. The net moment doesn't change.", "Its elastic constants didn't settle whether the structure is mechanically stable, and these results are for it with its symmetry kept.", "The remaining notes are on the crystal's structure and ground state.", "The Sc and Zr ions lie on a symmetry axis and, by a rough count from the net moment, may have their d level partly filled, and no run started from a Jahn–Teller distortion that alternates from ion to ion. So r²SCAN could have missed a gap that needs such a distortion, or an order of the orbitals or charges."]}, "run_times": {"this_property": ["r²SCAN relaxation in a fixed cell, 3 runs (8 atoms, 9×9×9 k-mesh, spin-polarised): from 10 s to 13 s (both of those: 3 steps) on 16 vCPUs (Intel Xeon), summing to 35 s."]}}